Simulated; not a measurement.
{"formula": "BaAl2Se4", "space_group": "I4/m", "property": "effective masses", "method": {"name": "r²SCAN+rVV10 without spin–orbit coupling or phonons, as the bare bands' conductivity masses, averaged over each edge's carriers at 300 K", "program": "The DFT code and BoltzTraP2 26.3.1", "known_error": "In our tests against HSE06 with spin–orbit coupling, r²SCAN's mean masses were 8% off for the electrons of 12 semiconductors and 13% off for the holes of nine, which were mostly too light."}, "notes": ["A carrier's mass is the harmonic mean over directions.", "The distance to the next band is the least at one k-point, among the states within 0.1 eV of the edge.", "Coordinates of k are in the reciprocal axes of the conventional cell.", "The remaining notes are on the crystal's structure and ground state.", "The gap in r²SCAN+rVV10 is typically 20 to 30% too narrow, by our tests."], "caution": "Some of these results are doubtful; see the notes after them.", "values": {"electron_mass_mₑ": 0.49, "electron_masses_by_direction_mₑ": {"in the ab plane": 0.48, "along c": 0.51}, "electron_density_of_states_mass_mₑ": 0.77, "effective_density_of_conduction_states_at_300_K_per_cm3": 1.7e+19, "conduction_bottom_at": "zone-boundary point k = (0.5, 0.5, 0)", "distance_to_the_next_conduction_band_eV": 0.75, "hole_mass_mₑ": 1.3, "hole_masses_by_direction_mₑ": {"in the ab plane": 1.1, "along c": 2.2}, "hole_density_of_states_mass_mₑ": 4.4, "effective_density_of_valence_states_at_300_K_per_cm3": 2.3e+20, "valence_top_at": "near k = (0.33, 0.58, 0)", "distance_to_the_next_valence_band_eV": 0.08}, "structure": {"cell": {"a": 8.082, "c": 5.959}, "sites": [["Ba", "2a", 0, 0, 0], ["Al", "4d", 0, 0.5, 0.25], ["Se", "8h", 0.1895, 0.3671, 0]], "relaxed_in": "r²SCAN+rVV10", "starting_structure": "a calculated one from the Alexandria database"}, "ground_state": {"method": "r²SCAN+rVV10", "program": "dft", "energy_above_hull_meV_per_atom": 61, "magnetic_order": "none"}, "notes_on_the_results": {"notes": ["With spin–orbit coupling the valence top is at Γ, so the holes' masses may differ from these.", "The remaining notes are on the crystal's structure and ground state.", "The crystal lies 61 meV per atom above another structure of this formula, one from the Materials Project in space group Cccm."]}, "run_times": {"this_property": ["r²SCAN+rVV10 single point with band energies, 2 runs (7 atoms, 45 k-points): 6 s (bands at 1 k-point) and 10 s (bands at 42 k-points) on 4 vCPUs (AMD EPYC).", "r²SCAN+rVV10 single point with band energies, 5 runs (7 atoms, 45 k-points): from 6 s (bands at 175 k-points) to 15 s (bands at 320 k-points) on 16 vCPUs (AMD EPYC), summing to 54 s.", "BoltzTraP2, band interpolation and Boltzmann transport (7 atoms, 4 bands, 706 irreducible k-points): 20 s on 4 vCPUs (Intel Xeon).", "Together these used 17 vCPU-minutes."]}}